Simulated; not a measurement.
{"formula": "C12H12Cl3FN4O3S", "space_group": "P1", "property": "spin–orbit splittings at the band edges", "method": {"name": "r²SCAN with spin–orbit coupling", "program": "dft", "known_error": "In our tests on 11 semiconductors with no atom heavier than tellurium, r²SCAN's split-off energies were typically 5% under the measured ones (in Carrier and Wei, arXiv:cond-mat/0403409), while its gaps are usually too narrow, and its spin splittings have had only one test against measurement (Sakano et al., arXiv:1205.3005)."}, "notes": ["The bands, and so the gap, were made self-consistent with spin–orbit coupling, with no atom moved.", "Coordinates of k are in the reciprocal axes of the conventional cell.", "The remaining notes are on the crystal's structure and ground state.", "In a crystal of molecules, the gap in r²SCAN+rVV10 was typically 35 to 45% narrower than by G₀W₀ in our tests."], "values": {"r²SCAN_gap_without_the_coupling_eV": 3.55, "r²SCAN_gap_with_the_coupling_eV": 3.55, "valence_top_at": "near k = (0.5, 0, 0.17)", "conduction_bottom_at": "Γ", "valence_spin_splitting_meV": 1, "valence_spin_splitting_coefficient_α_eV_Å": "under 0.05", "conduction_spin_splitting_meV": 0, "conduction_spin_splitting_coefficient_α_eV_Å": "under 0.05"}, "structure": {"cell": {"a": 7.49, "b": 8.109, "c": 13.691, "alpha": 73.94, "beta": 88.45, "gamma": 90.67}, "sites": [["C", "1a", 0, 0, 0], ["C", "1a", 0.0052, 0.4585, 0.8247], ["C", "1a", 0.0264, 0.3754, 0.1951], ["C", "1a", 0.0528, 0.1402, 0.9137], ["C", "1a", 0.1424, 0.0142, 0.7722], ["C", "1a", 0.1841, 0.1165, 0.8364], ["C", "1a", 0.2669, -0.0022, 0.6978], ["C", "1a", 0.2882, 0.7096, 0.2521], ["C", "1a", 0.3505, 0.1996, 0.8253], ["C", "1a", 0.3783, 0.4401, 0.5055], ["C", "1a", 0.4334, 0.0788, 0.6876], ["C", "1a", 0.4372, 0.5494, 0.5604], ["C", "1a", 0.4725, 0.1795, 0.7516], ["C", "1a", 0.493, 0.3908, 0.4368], ["C", "1a", 0.5518, 0.8291, 0.9745], ["C", "1a", 0.6113, 0.6127, 0.544], ["C", "1a", 0.668, 0.4573, 0.4201], ["C", "1a", 0.7256, 0.5703, 0.4738], ["C", "1a", 0.7914, 0.4182, 0.3436], ["C", "1a", 0.8064, 0.1703, 0.0599], ["C", "1a", 0.8376, 0.5521, 0.2527], ["C", "1a", 0.8449, 0.1055, 0.4401], ["C", "1a", 0.8725, 0.2646, 0.3537], ["C", "1a", 0.9711, 0.2929, 0.906], ["H", "1a", 0.0629, 0.1331, 0.2933], ["H", "1a", 0.0228, 0.7434, 0.0709], ["H", "1a", 0.1168, 0.5285, 0.846], ["H", "1a", 0.1558, 0.8175, 0.9627], ["H", "1a", 0.1597, 0.7084, 0.2175], ["H", "1a", 0.1869, 0.4478, 0.0688], ["H", "1a", 0.2078, 0.2334, 0.1396], ["H", "1a", 0.2822, 0.6268, 0.3297], ["H", "1a", 0.3922, 0.6687, 0.2071], ["H", "1a", 0.3488, 0.581, 0.616], ["H", "1a", 0.3841, 0.2798, 0.874], ["H", "1a", 0.4664, 0.8772, 0.026], ["H", "1a", 0.529, 0.0657, 0.6297], ["H", "1a", 0.5361, 0.9039, 0.896], ["H", "1a", 0.6246, 0.3087, 0.1165], ["H", "1a", 0.641, 0.0923, 0.1845], ["H", "1a", 0.6909, 0.8322, 0.9948], ["H", "1a", 0.6826, 0.7376, 0.2872], ["H", "1a", 0.7377, 0.0263, 0.4221], ["H", "1a", 0.7656, 0.4124, 0.9616], ["H", "1a", 0.8093, 0.8059, 0.1757], ["H", "1a", 0.8613, 0.6212, 0.4623], ["H", "1a", 0.886, 0.5369, 0.8163], ["H", "1a", 0.9681, 0.0327, 0.4528], ["O", "1a", 0.1951, 0.958, 0.3259], ["O", "1a", 0.3046, 0.612, 0.9573], ["O", "1a", 0.3174, 0.0315, 0.152], ["O", "1a", 0.5139, 0.9241, 0.2939], ["O", "1a", 0.5221, 0.5165, 0.0899], ["O", "1a", 0.612, 0.5607, 0.9118], ["N", "1a", 0.0664, 0.845, 0.0123], ["N", "1a", 0.1418, 0.347, 0.127], ["N", "1a", 0.69, 0.1949, 0.1287], ["N", "1a", 0.7715, 0.7078, 0.2379], ["N", "1a", 0.8474, 0.3059, 0.9776], ["N", "1a", 0.8816, 0.0188, 0.0714], ["N", "1a", 0.9496, 0.527, 0.18], ["N", "1a", 0.9893, 0.2447, 0.2805], ["S", "1a", 0.3321, 0.9212, 0.2563], ["S", "1a", 0.4935, 0.6137, 0.9844], ["Cl", "1a", 0.1589, 0.3682, 0.5224], ["Cl", "1a", 0.2132, 0.884, 0.6133], ["Cl", "1a", 0.4206, 0.2467, 0.3745], ["Cl", "1a", 0.6789, 0.2808, 0.7387], ["Cl", "1a", 0.691, 0.7416, 0.6155], ["Cl", "1a", 0.936, 0.914, 0.7819], ["F", "1a", 0.0472, 0.4305, 0.7315], ["F", "1a", 0.7968, 0.1458, 0.529]], "relaxed_in": "r²SCAN+rVV10", "starting_structure": "a measured one from the Crystallography Open Database"}, "ground_state": {"method": "r²SCAN+rVV10", "program": "dft", "energy_above_hull_meV_per_atom": 248, "magnetic_order": "none"}, "notes_on_the_results": {"notes": ["Without the coupling, neither edge is a threefold level that lies clear of the other bands, so no split-off energy is given.", "Spins at the valence edge: the band's two branches lie 1.3 meV apart. The edge lies 0.080 Å⁻¹ from the zone-boundary point k = (0.5, 0, 0), where time reversal makes them meet, and under 1 meV higher than the band there. Near that point they have no splitting that is linear in k, or one with a coefficient under 0.05 eV Å. The fit gives about 0.011, which is too small to be resolved here.", "Spins at the conduction edge: the band's two branches lie within 1 meV of each other. Near Γ they have no splitting that is linear in k, or one with a coefficient under 0.05 eV Å."]}, "run_times": {"this_property": ["r²SCAN single point, 2 runs (72 atoms): 23 s (12 k-points) and 68 s (60 k-points) on 16 vCPUs (Intel Xeon).", "r²SCAN single point with band energies, 2 runs (72 atoms, 12 k-points): 89 s (bands at 37 k-points) and 93 s (bands at 58 k-points) on 16 vCPUs (Intel Xeon).", "r²SCAN+SOC single point with band energies (72 atoms, 12 k-points, with a search for the band edges over many further k-points): 4.8 min on 16 vCPUs (Intel Xeon).", "Together these used 2.5 vCPU-hours."]}}